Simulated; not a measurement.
{"formula": "MgCrV(PO4)2F2", "space_group": "P-1", "property": "a calculation that gave no result", "of": {"calculation": "a core-hole calculation", "settings": {"element": "O"}}, "method": {"name": "a core-hole calculation in r²SCAN, for the crystal as relaxed in r²SCAN+U (U = 1 eV on Cr and 1 eV on V)", "program": "VASP 6.6.1"}, "notes": ["The remaining notes are on the crystal's structure and ground state.", "In our tests on oxides, the gap in r²SCAN with a U missed measured ones by 0.5 eV on average, and was about as often too wide as too narrow.", "r²SCAN+U can choose the wrong magnetic order, or give one to a crystal that really has none."], "structure": {"cell": {"a": 5.087, "b": 5.384, "c": 7.277, "alpha": 110.87, "beta": 108.65, "gamma": 91.8}, "sites": [["Mg", "1a", 0, 0, 0], ["Cr", "1c", 0, 0.5, 0], ["V", "1f", 0.5, 0, 0.5], ["P", "2i", 0.3834, 0.6038, 0.7453], ["O", "2i", 0.1791, 0.6812, 0.8688], ["O", "2i", 0.3095, 0.3103, 0.0897], ["O", "2i", 0.3231, 0.3014, 0.6261], ["O", "2i", 0.3466, 0.769, 0.6112], ["F", "2i", 0.1443, 0.8538, 0.2311]], "relaxed_in": "r²SCAN+U (U = 1 eV on Cr and 1 eV on V)", "starting_structure": "a calculated one from the Materials Project"}, "ground_state": {"method": "r²SCAN+U", "program": "our DFT code", "energy_above_hull_meV_per_atom": 39, "magnetic_order": "antiferromagnetic"}, "notes_on_the_results": {"notes": ["The electrons did not reach self-consistency."]}, "run_times": {"this_calculation": ["VASP, r²SCAN ground state with its core levels (30 atoms, 120 k-points, spin-polarised): 26 min on 16 vCPUs (Intel Xeon).", "VASP, r²SCAN ΔSCF core-level binding energy from a ground state and a core-hole run, with its SCF unconverged (120 atoms, 8 k-points, spin-polarised): 5.8 h on 16 vCPUs (AMD EPYC).", "Together these used 100 vCPU-hours."]}}